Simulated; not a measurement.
{"series": "Cu through openings in monolayer 1T-ZrS₂", "what_changes": "the opening", "about": "These values are gathered from the members' own records, and the series may have further members that aren't given here. A pair of members is compared in the methods that have both. The methods disagree on it if two put it in opposite orders, each by more than any stated margin, and it's otherwise too close to tell if one is within that margin. Signs are counted likewise. A percentage is null where the mean size is within the margin. Agreement between methods doesn't show that they're right.", "quantities": [{"quantity": "the barrier for one neutral atom to pass through, from where it lands on the upper face (0 where it falls into the opening; a low one can hide a deep trap, as it leaves out the energy to get away), in eV", "methods_and_checks": ["Plane-wave PAW DFT in our DFT code, on a neutral, free-standing sheet. r²SCAN+rVV10 (in TaS₂ and NbS₂, rev-vdW-DF2) relaxed the minima and paths, which the learned potential PET-MAD-S 1.6 proposed, and the other functionals are single points at its structures. The barriers are unchecked, as we found no measured one for a metal's passage through a known opening. Against related measurements, mostly on supported sheets or bulk crystals, r²SCAN+rVV10 missed two of our marks. Taking a top under the free atom's energy plus 0.3 eV as passable, it gave 4 of 5 reported outcomes (3 of them inferred with DFT's help), but not the only one that was blocked, Au at bilayer silica. For K on graphene it gave a binding 46% (0.46 eV) stronger, and a height just over 7% lower, than those on graphite, against marks of 25% and 7%. It met our marks on 6 bond lengths in graphene's holes (1.2% off on average; 4 are EXAFS fits of N-doped carbon powders) and on adatoms' sites and magnetism (5 of 6 right, but not Co's site). The search can miss a lower path or minimum. A second one, with other random starts and twice the effort, moved 5 of 58 random cases' barriers by over 0.1 eV: one down by 0.4 eV (53%), and four up by 8 to 14%. Another learned potential led DFT to a barrier over 0.1 eV lower in 2 of 27 (by 4 to 5%), and to such a deeper minimum in 1 of 28 (by 7% of its binding). Cells about twice as large moved 10 barriers by 0.05 eV on average (1.5% of their mean, but 45% of the smallest), and their binding energies by up to 7%, though the cases that depend most on the k-mesh weren't among them. In 4 cases VASP, on the same structures, differed by up to 0.02 eV in the barrier (at most 8%) and up to 0.13 eV in the binding energy (29% of that one)."], "members": [{"member": "no defect", "note": "The finer k-mesh moved r²SCAN+rVV10's barrier from 2.32 to 2.60 eV, so it probably depends on the cell's size too. On that mesh the guest leaves a band partly filled, which at this coverage costs an energy that a lone atom wouldn't pay.", "r²SCAN+rVV10": 2.6, "HSE06+rVV10": 2.57, "rev-vdW-DF2": 2.32, "RPBE": 2.38}, {"member": "one S vacancy in the upper face", "r²SCAN+rVV10": 1.37, "HSE06+rVV10": 1.5, "rev-vdW-DF2": 1.34, "RPBE": 1.55}, {"member": "two S vacancies, one in each face and as close as they can be", "r²SCAN+rVV10": 1.09, "HSE06+rVV10": 0.98, "rev-vdW-DF2": 0.84, "RPBE": 0.99}], "agreement": {"margin": 0.1, "all methods": {"on_each_member's_sign": {"agree": 3, "disagree": 0}, "on_each_pair's_order": {"agree": 3, "disagree": 0}}, "HSE06+rVV10 against r²SCAN+rVV10": {"on_each_member's_sign": {"agree": 3, "disagree": 0}, "on_each_pair's_order": {"agree": 3, "disagree": 0}, "mean_difference": -0.00333, "mean_absolute_difference_as_percent_of_the_mean_size": 5.3, "mean_absolute_difference_in_changes_between_members_as_percent_of_their_mean_size": 15.9}, "rev-vdW-DF2 against r²SCAN+rVV10": {"on_each_member's_sign": {"agree": 3, "disagree": 0}, "on_each_pair's_order": {"agree": 3, "disagree": 0}, "mean_difference": -0.187, "mean_absolute_difference_as_percent_of_the_mean_size": 11.1, "mean_absolute_difference_in_changes_between_members_as_percent_of_their_mean_size": 16.6}, "RPBE against r²SCAN+rVV10": {"on_each_member's_sign": {"agree": 3, "disagree": 0}, "on_each_pair's_order": {"agree": 3, "disagree": 0}, "mean_difference": -0.0467, "mean_absolute_difference_as_percent_of_the_mean_size": 9.9, "mean_absolute_difference_in_changes_between_members_as_percent_of_their_mean_size": 26.5}}}, {"quantity": "the atom's binding energy in the deepest minimum that was found at the opening with the sheet's atoms in their places, from the free atom (positive where it binds), in eV", "methods_and_checks": ["Plane-wave PAW DFT in our DFT code, on a neutral, free-standing sheet. r²SCAN+rVV10 (in TaS₂ and NbS₂, rev-vdW-DF2) relaxed the minima and paths, which the learned potential PET-MAD-S 1.6 proposed, and the other functionals are single points at its structures. The barriers are unchecked, as we found no measured one for a metal's passage through a known opening. Against related measurements, mostly on supported sheets or bulk crystals, r²SCAN+rVV10 missed two of our marks. Taking a top under the free atom's energy plus 0.3 eV as passable, it gave 4 of 5 reported outcomes (3 of them inferred with DFT's help), but not the only one that was blocked, Au at bilayer silica. For K on graphene it gave a binding 46% (0.46 eV) stronger, and a height just over 7% lower, than those on graphite, against marks of 25% and 7%. It met our marks on 6 bond lengths in graphene's holes (1.2% off on average; 4 are EXAFS fits of N-doped carbon powders) and on adatoms' sites and magnetism (5 of 6 right, but not Co's site). The search can miss a lower path or minimum. A second one, with other random starts and twice the effort, moved 5 of 58 random cases' barriers by over 0.1 eV: one down by 0.4 eV (53%), and four up by 8 to 14%. Another learned potential led DFT to a barrier over 0.1 eV lower in 2 of 27 (by 4 to 5%), and to such a deeper minimum in 1 of 28 (by 7% of its binding). Cells about twice as large moved 10 barriers by 0.05 eV on average (1.5% of their mean, but 45% of the smallest), and their binding energies by up to 7%, though the cases that depend most on the k-mesh weren't among them. In 4 cases VASP, on the same structures, differed by up to 0.02 eV in the barrier (at most 8%) and up to 0.13 eV in the binding energy (29% of that one)."], "members": [{"member": "no defect", "note": "The finer k-mesh moved r²SCAN+rVV10's barrier from 2.32 to 2.60 eV, so it probably depends on the cell's size too. On that mesh the guest leaves a band partly filled, which at this coverage costs an energy that a lone atom wouldn't pay.", "r²SCAN+rVV10": 3.25, "HSE06+rVV10": 2.7, "rev-vdW-DF2": 2.86, "RPBE": 2.33}, {"member": "one S vacancy in the upper face", "r²SCAN+rVV10": 3.31, "HSE06+rVV10": 2.97, "rev-vdW-DF2": 2.97, "RPBE": 2.35}, {"member": "two S vacancies, one in each face and as close as they can be", "r²SCAN+rVV10": 3.82, "HSE06+rVV10": 3.26, "rev-vdW-DF2": 3.38, "RPBE": 2.75}], "agreement": {"margin": 0.1, "all methods": {"on_each_member's_sign": {"agree": 3, "disagree": 0}, "on_each_pair's_order": {"agree": 2, "disagree": 0, "too_close_to_tell": 1}}, "HSE06+rVV10 against r²SCAN+rVV10": {"on_each_member's_sign": {"agree": 3, "disagree": 0}, "on_each_pair's_order": {"agree": 2, "disagree": 0, "too_close_to_tell": 1}, "mean_difference": -0.483, "mean_absolute_difference_as_percent_of_the_mean_size": 14.0, "mean_absolute_difference_in_changes_between_members_as_percent_of_their_mean_size": 38.6}, "rev-vdW-DF2 against r²SCAN+rVV10": {"on_each_member's_sign": {"agree": 3, "disagree": 0}, "on_each_pair's_order": {"agree": 2, "disagree": 0, "too_close_to_tell": 1}, "mean_difference": -0.39, "mean_absolute_difference_as_percent_of_the_mean_size": 11.3, "mean_absolute_difference_in_changes_between_members_as_percent_of_their_mean_size": 17.5}, "RPBE against r²SCAN+rVV10": {"on_each_member's_sign": {"agree": 3, "disagree": 0}, "on_each_pair's_order": {"agree": 2, "disagree": 0, "too_close_to_tell": 1}, "mean_difference": -0.983, "mean_absolute_difference_as_percent_of_the_mean_size": 28.4, "mean_absolute_difference_in_changes_between_members_as_percent_of_their_mean_size": 26.3}}}]}